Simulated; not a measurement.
{"material": "amorphous SiO₂/largely crystalline HfO₂ with an oxide layer of 75% Be and 25% Mg", "family": "dipole layers between amorphous silica and largely crystalline hafnia", "design": {"dopant": "Be", "codopant": "Mg", "share": 25}, "added_cations_1e14_per_cm2": {"Be": 5.44, "Mg": 1.81}, "method": "Learned potentials made this structure. NEP89 quenched the two films, and PET-MAD relaxed them, and then, with every mass set to 25 u, melted the middle of the stack at 5000 K, held it at 3200 K for 4.5 ps, cooled it to 1400 K in 9 ps and then to 100 K, and relaxed it. r²SCAN at 500 eV (PAW, Γ point, dipole correction) then relaxed it for up to 12 steps, towards 0.12 eV/Å. Atoms tagged 0 stayed where the potentials put them, and those tagged 2 moved as one body. The undoped stacks' and crystalline oxides' values were calculated beforehand in the DFT code, with the same PAW files. A threshold shift is the vacuum step of a blank, which is the same stack with a layer of HfO₂, less this stack's.", "check_against_measurements": "This method missed its check: for six elements, differences between mean shifts were 0.32 V off, where 0.25 was allowed and predicting no change gives 0.44. That supports a large change's direction, and not its size. The other quantities are unchecked. No measured shift was compared for Be.", "limits": "There is no silicon channel, gate metal or fixed charge, and the layer was put at the interface by hand. The potentials have no explicit long-range electrostatics. PET-MAD's energies favour large dipoles more than r²SCAN's do, so it probably exaggerates differences between layers. The slab's free faces can set its gap. The melt's height is fixed by an assumed volume for each oxide, which the added thickness mostly repeats.", "note": "This is one small glass. Its step scatters from glass to glass by 0.6 to 1.2 V, depending on the layer, so only the mean of many is a prediction. A state's shares are as the DFT code divides it among the atoms, and another division would give other shares.", "zero_of_the_shifts": "The blank only adds HfO₂ to HfO₂, which should shift nothing, yet its vacuum step lies 0.26 ± 0.05 V from that of the stack with no layer, for an unknown cause. So the zero of these shifts is unsure by about that much, and those from the blank were mostly more negative than the measured ones.", "threshold_shift_of_all_cells_V": {"mean": 0.016, "standard_error": 0.08, "cells": 127, "mean_from_the_stack_with_no_layer": 0.277}, "r2SCAN": {"vacuum_step_hafnia_less_silica_eV": -1.97, "slab_gap_eV": 3.574, "highest_filled_state_shares": {"O": 0.94, "Si": 0.04, "Hf": 0.0, "Mg": 0.01, "Be": 0.0}, "lowest_empty_state_shares": {"O": 0.41, "Si": 0.0, "Hf": 0.58, "Mg": 0.0, "Be": 0.0}, "threshold_shift_V": 0.362, "largest_force_left_eV_per_angstrom": 0.091, "dopants": {"Be": {"effective_coordination_number": 3.45, "oxygen_bond_angstrom": 1.608, "share_of_its_oxygens_on_Si": 0.43, "share_of_its_oxygens_on_Hf": 0.67}, "Mg": {"effective_coordination_number": 4.11, "oxygen_bond_angstrom": 2.023, "share_of_its_oxygens_on_Si": 0.89, "share_of_its_oxygens_on_Hf": 0.56}}, "Si_O_Si_bridges": 38, "oxygens_on_one_Si": 20, "O_O_bonds": 0}, "structure_from_the_learned_potentials": {"cell_angstrom": [10.5, 10.5, 28.0], "elements": "O O O Si O Si O Si O O O Si Si O Si O Si O O Si O O O Si Si O O O Si Si O Si O Si O Si O Si O Si O O Si O Si O O O O Si O O O O O O O O O O Si O Si O Si O O O O O Si O Hf Hf O Hf O O O O O O Hf O Hf Hf O Hf O Hf O O O O O Hf Hf Hf O O Hf O Hf O O O O Hf Hf O O O Hf O O O Hf O O Hf O O O Hf O O O O O O Hf O Hf O O O Hf O O Hf O O Hf O Mg O Be Be O Be O Be O O O O Mg Be O Be", "tags": "1110100110100011111010010000001110010101011001001011010100111100100011102221121221221211112211121112121211212121221211222122212121112122121212211111111111111111", "positions_angstrom": [[2.803, 5.808, 10.203], [4.303, 4.366, 11.995], [4.432, 0.553, 9.982], [3.048, 6.274, 8.672], [5.474, 2.77, 13.844], [3.704, 4.766, 6.207], [3.866, 1.414, 7.718], [4.09, 9.649, 10.646], [0.261, 7.19, 12.064], [5.513, 8.206, 5.592], [6.147, 1.937, 11.324], [8.765, 9.824, 6.525], [5.03, 0.634, 8.534], [2.208, 0.648, 5.768], [10.147, 8.687, 11.82], [4.156, 9.999, 12.258], [5.645, 7.409, 9.287], [5.566, 8.219, 15.897], [8.448, 1.735, 10.061], [8.962, 6.721, 6.716], [0.363, 7.35, 14.954], [8.94, 5.704, 7.996], [10.147, 10.12, 5.681], [2.873, 4.594, 11.28], [7.987, 1.631, 8.512], [7.657, 6.452, 5.746], [0.04, 3.918, 9.153], [5.44, 9.821, 7.643], [5.764, 9.775, 6.036], [8.961, 4.293, 8.792], [2.553, 9.44, 10.113], [5.502, 5.362, 15.87], [1.016, 1.242, 9.546], [3.611, 1.467, 6.117], [2.461, 5.691, 5.604], [5.52, 4.219, 13.058], [8.666, 0.412, 7.715], [9.746, 2.955, 12.872], [1.766, 6.825, 7.851], [1.179, 10.103, 9.437], [6.324, 6.992, 7.79], [8.013, 4.211, 10.161], [3.553, 10.204, 13.755], [6.371, 1.542, 8.584], [6.106, 6.777, 6.184], [6.979, 9.819, 13.98], [8.414, 3.063, 7.862], [5.112, 5.533, 5.781], [0.047, 9.361, 10.364], [1.471, 6.856, 6.242], [6.239, 6.321, 10.262], [0.178, 9.566, 13.116], [4.819, 0.511, 5.44], [6.829, 4.373, 12.127], [8.879, 8.308, 7.121], [4.768, 0.386, 14.565], [3.632, 4.993, 7.828], [3.628, 3.132, 5.795], [2.938, 8.778, 14.262], [10.331, 2.116, 14.09], [6.9, 8.964, 15.39], [5.564, 5.414, 14.222], [1.202, 9.896, 6.187], [1.726, 8.403, 5.707], [7.538, 2.646, 11.142], [1.096, 9.805, 7.791], [4.09, 7.516, 8.871], [7.354, 10.024, 5.708], [7.26, 9.714, 16.807], [2.348, 3.312, 10.428], [0.843, 2.776, 10.109], [10.402, 6.494, 5.974], [4.177, 9.383, 22.126], [9.434, 9.378, 22.138], [5.324, 0.63, 22.56], [3.236, 9.41, 18.432], [1.593, 4.204, 18.882], [0.398, 2.378, 20.741], [8.552, 8.613, 12.025], [5.65, 5.882, 20.74], [5.32, 4.133, 22.555], [1.915, 7.703, 19.013], [4.173, 5.88, 22.125], [8.18, 2.378, 20.555], [2.772, 2.588, 18.376], [1.515, 0.63, 21.023], [4.09, 4.055, 18.496], [0.565, 7.613, 17.52], [2.192, 8.807, 16.752], [8.058, 5.844, 18.349], [0.401, 9.38, 20.742], [8.175, 5.882, 20.554], [0.72, 0.46, 16.116], [7.01, 4.142, 18.968], [4.634, 0.138, 17.764], [1.51, 7.629, 21.019], [5.157, 2.085, 15.747], [0.402, 4.48, 17.065], [7.022, 7.703, 18.743], [2.884, 0.635, 22.498], [1.417, 2.131, 15.212], [0.077, 7.624, 22.553], [3.303, 5.852, 18.397], [5.32, 7.63, 22.556], [1.703, 6.005, 17.152], [7.052, 0.462, 18.999], [8.138, 0.63, 22.516], [0.983, 9.403, 14.878], [4.174, 2.38, 22.127], [9.154, 3.921, 17.869], [2.923, 5.877, 20.536], [9.525, 6.194, 16.808], [1.511, 4.128, 21.02], [2.929, 9.391, 20.538], [9.6, 4.547, 13.188], [5.655, 9.383, 20.746], [7.983, 2.356, 18.42], [5.72, 3.857, 16.259], [2.88, 4.131, 22.494], [9.432, 2.376, 22.137], [0.395, 5.877, 20.737], [6.718, 1.68, 16.952], [8.135, 7.631, 22.511], [6.765, 4.131, 21.037], [0.077, 4.127, 22.555], [1.843, 0.585, 18.744], [2.927, 2.378, 20.537], [0.926, 2.504, 17.259], [2.881, 7.632, 22.488], [1.006, 4.209, 15.217], [8.544, 9.42, 18.413], [6.582, 6.14, 16.898], [9.429, 5.876, 22.136], [4.407, 7.652, 18.235], [8.134, 4.129, 22.511], [8.184, 9.388, 20.555], [0.521, 5.832, 13.462], [0.081, 0.627, 22.558], [9.506, 0.783, 18.267], [6.769, 0.631, 21.04], [4.056, 5.932, 16.327], [5.654, 2.38, 20.747], [6.764, 7.631, 21.038], [0.142, 2.748, 11.552], [3.688, 7.768, 15.757], [3.277, 2.313, 16.359], [6.207, 0.301, 17.665], [6.993, 5.219, 10.863], [8.086, 7.917, 14.826], [9.373, 7.526, 15.644], [9.591, 7.706, 18.879], [5.873, 7.532, 17.551], [8.304, 2.326, 12.554], [1.956, 4.943, 12.56], [2.258, 0.658, 14.005], [5.428, 8.743, 10.314], [6.077, 0.905, 12.934], [7.988, 8.765, 13.372], [9.796, 8.877, 16.564], [0.476, 0.949, 17.643]]}, "structure_after_r2SCAN": {"cell_angstrom": [10.5, 10.5, 28.0], "elements": "O O O Si O Si O Si O O O Si Si O Si O Si O O Si O O O Si Si O O O Si Si O Si O Si O Si O Si O Si O O Si O Si O O O O Si O O O O O O O O O O Si O Si O Si O O O O O Si O Hf Hf O Hf O O O O O O Hf O Hf Hf O Hf O Hf O O O O O Hf Hf Hf O O Hf O Hf O O O O Hf Hf O O O Hf O O O Hf O O Hf O O O Hf O O O O O O Hf O Hf O O O Hf O O Hf O O Hf O Mg O Be Be O Be O Be O O O O Mg Be O Be", "tags": "1110100110100011111010010000001110010101011001001011010100111100100011102221121221221211112211121112121211212121221211222122212121112122121212211111111111111111", "positions_angstrom": [[2.72, 5.866, 10.188], [4.311, 4.54, 11.922], [4.439, 0.612, 9.984], [3.048, 6.274, 8.672], [5.437, 3.023, 13.779], [3.704, 4.766, 6.207], [3.866, 1.414, 7.718], [4.066, 9.711, 10.632], [0.204, 7.39, 12.01], [5.513, 8.206, 5.592], [6.1, 2.206, 11.225], [8.765, 9.824, 6.525], [5.03, 0.634, 8.534], [2.208, 0.648, 5.768], [10.039, 8.855, 11.729], [4.143, 10.164, 12.217], [5.65, 7.453, 9.272], [5.461, 8.519, 15.76], [8.47, 1.704, 10.05], [8.962, 6.721, 6.716], [0.287, 7.617, 14.842], [8.94, 5.704, 7.996], [10.147, 10.12, 5.681], [2.85, 4.686, 11.277], [7.987, 1.631, 8.512], [7.657, 6.452, 5.746], [0.04, 3.918, 9.153], [5.44, 9.821, 7.643], [5.764, 9.775, 6.036], [8.961, 4.293, 8.792], [2.531, 9.498, 10.113], [5.358, 5.636, 15.788], [1.046, 1.301, 9.522], [3.611, 1.467, 6.117], [2.461, 5.691, 5.604], [5.505, 4.494, 13.017], [8.666, 0.412, 7.715], [9.684, 3.139, 12.814], [1.766, 6.825, 7.851], [1.174, 10.162, 9.405], [6.324, 6.992, 7.79], [7.994, 4.212, 10.174], [3.422, 10.486, 13.638], [6.371, 1.542, 8.584], [6.106, 6.777, 6.184], [6.852, 10.066, 13.804], [8.414, 3.063, 7.862], [5.112, 5.533, 5.781], [-0.012, 9.473, 10.279], [1.471, 6.856, 6.242], [6.337, 6.426, 10.241], [0.009, 9.817, 12.993], [4.819, 0.511, 5.44], [6.867, 4.762, 12.268], [8.879, 8.308, 7.121], [4.618, 0.653, 14.486], [3.632, 4.993, 7.828], [3.628, 3.132, 5.795], [2.765, 9.073, 14.117], [10.18, 2.386, 14.126], [6.795, 9.251, 15.233], [5.379, 5.696, 14.162], [1.202, 9.896, 6.187], [1.726, 8.403, 5.707], [7.571, 2.682, 11.028], [1.096, 9.805, 7.791], [4.09, 7.516, 8.871], [7.354, 10.024, 5.708], [7.175, 10.021, 16.636], [2.345, 3.36, 10.484], [0.858, 2.81, 10.123], [10.402, 6.494, 5.974], [4.132, 9.728, 21.961], [9.389, 9.723, 21.973], [5.279, 0.975, 22.395], [3.192, 9.749, 18.258], [1.502, 4.54, 18.732], [0.352, 2.723, 20.576], [8.443, 8.76, 11.889], [5.604, 6.227, 20.576], [5.275, 4.478, 22.39], [1.872, 8.046, 18.853], [4.128, 6.224, 21.96], [8.135, 2.723, 20.39], [2.696, 2.934, 18.216], [1.47, 0.975, 20.858], [3.988, 4.412, 18.372], [0.503, 7.955, 17.362], [2.151, 9.113, 16.606], [7.939, 6.128, 18.181], [0.355, 9.725, 20.578], [8.13, 6.227, 20.389], [0.741, 0.762, 15.995], [6.932, 4.453, 18.805], [4.59, 0.516, 17.579], [1.464, 7.974, 20.854], [5.086, 2.349, 15.653], [0.309, 4.803, 16.916], [6.982, 8.036, 18.567], [2.838, 0.98, 22.333], [1.378, 2.432, 15.068], [0.032, 7.969, 22.388], [3.206, 6.21, 18.256], [5.274, 7.975, 22.391], [1.595, 6.324, 17.026], [6.992, 0.791, 18.834], [8.093, 0.975, 22.351], [0.825, 9.688, 14.743], [4.129, 2.724, 21.963], [9.054, 4.258, 17.697], [2.878, 6.222, 20.371], [9.413, 6.54, 16.686], [1.466, 4.473, 20.856], [2.883, 9.736, 20.373], [9.583, 4.749, 13.01], [5.61, 9.728, 20.581], [7.938, 2.663, 18.24], [5.569, 4.137, 16.203], [2.835, 4.476, 22.329], [9.386, 2.721, 21.972], [0.35, 6.222, 20.572], [6.718, 1.984, 16.768], [8.089, 7.976, 22.346], [6.72, 4.476, 20.872], [0.032, 4.472, 22.39], [1.789, 0.923, 18.588], [2.882, 2.723, 20.372], [0.843, 2.838, 17.109], [2.836, 7.977, 22.323], [0.932, 4.54, 15.076], [8.49, 9.753, 18.237], [6.448, 6.436, 16.781], [9.384, 6.221, 21.972], [4.362, 8.001, 18.131], [8.088, 4.474, 22.346], [8.139, 9.733, 20.39], [0.486, 6.017, 13.388], [0.036, 0.972, 22.393], [9.458, 1.114, 18.089], [6.724, 0.976, 20.875], [3.932, 6.262, 16.227], [5.609, 2.725, 20.582], [6.719, 7.976, 20.873], [0.123, 2.78, 11.555], [3.588, 8.066, 15.561], [3.197, 2.649, 16.217], [6.176, 0.624, 17.489], [7.053, 5.342, 10.911], [7.982, 8.194, 14.698], [9.288, 7.805, 15.501], [9.594, 8.137, 18.751], [5.794, 7.865, 17.408], [8.245, 2.508, 12.49], [1.939, 5.078, 12.549], [2.16, 0.997, 13.78], [5.388, 8.793, 10.302], [5.899, 1.154, 12.82], [7.854, 8.983, 13.216], [9.73, 9.208, 16.367], [0.439, 1.282, 17.485]]}, "run_times": ["melt and quench of 2 cells with the learned potential PET-MAD, 64 runs (160 atoms): 1,995 to 9,053 s each on 4 vCPUs (AMD EPYC, Intel Xeon).", "r²SCAN relaxation, 128 runs (160 atoms): 138 to 1,126 s each on 16 vCPUs (AMD EPYC, Intel Xeon).", "HSE06 single point, 4 runs (160 atoms): 583 to 738 s each on 16 vCPUs (Intel Xeon)."]}